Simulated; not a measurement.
{"fragment": "CCHCHCO", "formula": "C4H2O", "face": "Rh(211)", "about": "Part of a network of reactions for the thermal atomic layer deposition of Rh on itself. The slab was cut from the crystal at rev-vdW-DF2's lattice (a = 3.811 Å), and is 8.4 Å thick, with its lowest 50% of atoms held. It has (111) terraces three atoms wide, between (100) steps. In rev-vdW-DF2's tests of this slab with Cl, CO and an adatom, a finer k-mesh than the energies' moved an energy of adsorption by up to 0.02 eV (1.3%), a wider cell (where the site was the same) by 0.006 eV (0.4%), and more held layers by 0.03 eV (1.7%), where the percentages are of those energies' mean size. The clean slab has no moment in rev-vdW-DF2, but r²SCAN+rVV10 has a magnetic state that is 2 meV an atom lower, which isn't used.", "method": "Plane-wave PAW DFT. rev-vdW-DF2 made the structures and vibrations, from starts that learned potentials proposed, and r²SCAN+rVV10, optB88-vdW and RPBE are single points on those structures. optB88-vdW is close kin to rev-vdW-DF2, so their agreement shows little, and RPBE has no dispersion, so it binds large fragments too weakly. A star marks what is adsorbed. Each fragment is alone in its cell on a clean face, where a film that grows is crowded and rough. Energies are electronic, with no zero-point energy unless they say so. The slab is Rh72, with its lowest 36 atoms held, in a cell of 1.07 nm² by 25 Å, with a dipole correction. Its k-mesh is 2×2 shifted for structures and 3×3 for energies, which are extrapolated from a Gaussian smearing of 0.2 eV. Each energy had a search for lower electronic states. rev-vdW-DF2's also tested for a magnet, and the other methods have spin only where it found one. Free molecules and solids were relaxed in rev-vdW-DF2 too, in cells and meshes of their own, and each method has one cutoff for them and the slab. Atoms count as bonded within 1.22 times the sum of their covalent radii plus 0.1 Å, and hollows of different stacking aren't told apart. Wavenumbers are with the slab held still, so by the reduced mass the stretch of a bond to one of its atoms is too low, by up to about half where that atom is much the lighter.", "search": "The learned potential PET-MAD relaxed 112 starts, which were made by docking it at random sites. It then tried 96 changes to the lowest. Another learned potential relaxed 144 more starts. DFT relaxed 5 of the proposed structures.", "known_errors": ["Against 9 binding energies of H, O and small molecules on Ru, Rh and Ir, derived from measurements, the mean absolute error was 0.33 eV (29% of the mean size) in rev-vdW-DF2, 0.49 (43%) in r²SCAN+rVV10, 0.33 (29%) in optB88-vdW and 0.29 (25%) in RPBE. In rev-vdW-DF2, all of them were too strong. RPBE's error is mostly that of NH₃ and two alkanes, which it binds too weakly or not at all. In rev-vdW-DF2, 7 differences between them of over 0.2 eV (0.61 on average) were 25% off, and 100% had the right sign. So rev-vdW-DF2 missed our pass mark (0.2 eV and 25%, with differences under 50% off and 85% right in sign). Trends between faces are barely tested. No measured case had a halogen, a precursor or a large ligand, or was on Mo or a compound.", "A random 75 early fragments were searched again, about three times as hard and from another seed. In rev-vdW-DF2 that found a state over 0.1 eV lower (3% of a mean formation energy) in 6 of them, by at most 0.8 eV. The larger ones among them had had about 50 to 65 starts on PET-MAD, where later ones have 112."], "first_starts_that_became_something_else_on_PET-MAD": {"CHCCHCO*": 1}, "formation_energy_eV": {"reaction": "4 CH4(g) + H2O(g) → CCHCHCO* + 8 H2(g)", "rev-vdW-DF2": 3.97, "r²SCAN+rVV10": 4.39, "optB88-vdW": 4.07, "RPBE": 5.87, "range": "1.90 eV, 42% of their mean size (0.42 eV without RPBE)", "signs": "agree"}, "in_rev-vdW-DF2": {"bonded": "C to 3 Rh; C to 1 Rh (×2); C to 2 Rh; O to 1 Rh", "bonds_to_the_slab_Å": {"C1–Rh(s)": [1.99, 2.0, 2.02], "C2–Rh(s)": [2.2], "C4–Rh(s)": [2.24], "C6–Rh(s)": [2.1, 2.2], "O7–Rh(s)": [2.12]}, "own_bonds_Å": {"C1–C2": 1.47, "C2–H3": 1.1, "C2–C4": 1.48, "C4–H5": 1.1, "C4–C6": 1.49, "C6–O7": 1.28}, "bader_charge_e": -0.79, "bader_charges_e": {"C1": -0.33, "C2": -0.08, "H3": 0.07, "C4": -0.09, "H5": 0.07, "C6": 0.59, "O7": -1.01}, "work_function_eV": {"clean": 5.15, "with_it": 4.93}, "d_band_centre_of_the_bonded_atoms_when_clean_eV": -1.79, "largest_move_of_a_slab_atom_Å": 0.23, "wavenumbers_cm-1": "169 196 267 313 344 358 428 470 511 554 659 744 824 927 995 1050 1182 1223 1335 2977 2992", "poses_and_their_eV_above_it_on_the_structures_mesh": [["C to 3 Rh; C to 1 Rh (×2); C to 2 Rh; O to 1 Rh", 0.0], ["C to 3 Rh; C to 1 Rh (×2); C to 2 Rh", 0.05], ["C to 3 Rh; C to 1 Rh; C to 2 Rh (×2)", 0.14]], "structure_Å": "C1 0.00 0.00 0.25; C2 -0.98 -0.66 1.13; H3 -0.61 -1.23 1.99; C4 -2.23 0.13 1.29; H5 -2.68 0.15 2.30; C6 -2.16 1.44 0.59; O7 -2.62 2.52 1.11; Rh(s) -0.57 -0.70 -1.52; Rh(s) -0.30 1.85 -0.50; Rh(s) 1.83 0.14 -0.55; Rh(s) -1.91 -2.32 0.03; Rh(s) -3.96 -0.62 0.08; Rh(s) -2.70 1.09 -1.41; Rh(s) -2.34 3.66 -0.65"}, "run_times": ["a search for a fragment's poses with the learned potential PET-MAD (79 atoms): 636 s on 16 vCPUs (Intel Xeon).", "relaxations with a learned potential, and not DFT (79 atoms): 16 s on one shared H100.", "rev-vdW-DF2 relaxation of a slab, 6 runs (72 to 79 atoms): 34 to 338 s each on 16 vCPUs (AMD EPYC, Intel Xeon).", "rev-vdW-DF2 single point on a slab, with a search for lower electronic states, 3 runs (72 to 79 atoms): 25 to 363 s each on 16 vCPUs (AMD EPYC).", "r²SCAN+rVV10 single point on a slab, with a search for lower electronic states, 2 runs (72 to 79 atoms): 122 to 570 s each on 16 vCPUs (AMD EPYC, Intel Xeon).", "optB88-vdW single point on a slab, with a search for lower electronic states, 2 runs (72 to 79 atoms): 38 to 67 s each on 16 vCPUs (AMD EPYC).", "RPBE single point on a slab, with a search for lower electronic states, 2 runs (72 to 79 atoms): 29 to 78 s each on 16 vCPUs (AMD EPYC, Intel Xeon).", "rev-vdW-DF2 force constants of an adsorbate by finite differences in the DFT code, 2 runs (79 atoms): 446 to 497 s each on 16 vCPUs (AMD EPYC, Intel Xeon)."]}